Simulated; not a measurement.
{"film": "amorphous Ga–Zn oxide (Ga:Zn = 5:1)", "defect": "an oxygen vacancy", "series": "Oxygen vacancies in amorphous Ga–Zn oxide (Ga:Zn = 5:1), from site to site", "method": "Plane-wave PAW DFT in our DFT code, at the one k-point (¼, ¼, ¼) and at the film's own fixed lattice. r²SCAN found the structures, with the middle of a smooth cutoff at 330 eV in the searches and then at 540 eV. HSE06, DD-PBE0 and HISS are single points at those structures, at 510 eV. DD-PBE0 has 1/ε∞ = 0.309 of exact exchange, by the film's calculated ε∞, and HISS is a double range-separated hybrid. An even number of electrons was relaxed without spin, and then tested for a lower magnetic state in r²SCAN, but in the hybrids only at saddles with a narrow gap. \"HSE06, relaxed\" is no single point, but has each structure converged again in HSE06. At each charge DFT relaxed starting structures about the site, and for a full shell that stayed there a learned potential proposed more. The lowest form at the site was taken, which needn't be the lowest in the cell. Where hops were searched, it then settled, step by step, into any lower minimum that it reaches with its electrons kept, either over less than 0.2 eV or, if that minimum is no hop away, by a way no higher than its lowest hop. Values are for the settled form unless they say otherwise. A vacancy lies at that O site of the perfect film which is left over when all O are matched to those by the least movement, so it can move while trapped electrons stay on some of the same metals. An ionised one often settles at another site, and its main level then includes that move. Annealing, which wasn't done, would let an ionised one find lower sites and the glass close up further about it, and so raise its levels. A formation energy has the Fermi level at the conduction edge, counts O from ½O₂ and H from ½H₂ at rest, and has Kumagai and Oba's correction for a charge's images. A level (q/q′) is the Fermi level at which those charges tie. Levels are counted from the same method's conduction edge in the perfect cell, with its atoms at rest, so a negative one is in the gap and a positive one in the band. That edge is at Γ, from a 2×2×2 mesh. Electrons that spread over more than a quarter of the atoms are the band's, and give no value. Atoms' shares and charges, lengths and harmonic wavenumbers are r²SCAN's. A free energy adds the ideal gas and three modes for each atom that comes or goes, and no other change in the film's vibrations or edges. To see whether the glass itself had relaxed, each full shell's form was undone, with any missing O put back in the best of up to 25 holes. A form one hop away wasn't, and may include such a gain. It's the end of one of the lowest few hops, and others may end lower. In, Ga and Zn count as bonded to O within 2.65, 2.35 and 2.5 Å, and to H within 2.45, 2.2 and 2.25. A bond to O is broken or made if it passes that by 0.15 Å on both sides. Coordinates are in Å from the O, the vacant site, the H or the middle of two H.", "film's_making": "The film is modelled by 8 cubic, periodic and stoichiometric cells of 174 atoms, with no surface and no hydrogen of their own. A learned potential cooled each from a melt, at 10 K/ps from 1,900 to 700 K, at no pressure. r²SCAN relaxed the cells to zero pressure, though a cube keeps a shear stress of about 1 GPa, and aged them: it put a vacancy (neutral, and +2) or a proton at each O, or a hydride beside each metal atom, relaxed, undid that and relaxed again, and kept any form that was over 0.04 eV lower with no O–O or metal–metal bond. A wider search can still find lower ones. A sputtered or ALD film isn't made so, and its structure may differ.", "known_errors": "At 34 sites r²SCAN's search was repeated with twice the effort and another seed. Of their 60 forms, 49 kept their energy within 0.05 eV. Seven came out lower, by up to 0.4 eV (about 30% of r²SCAN's gap), and four higher, by up to 0.75. Forms in five compositions were relaxed again in cells eight times as large, in r²SCAN at the lower cutoff and with no new search. Some bare vacancies then gave their electrons to the band, and fell by 0.4 to 1.5 eV (30% of r²SCAN's gap or more), so the small cell can hold forms that a film wouldn't. They were all three neutral ones whose filled level lay within 0.3 eV of the conduction edge, three of 13 from there to 0.7, and seven of nine at +1 within 0.6, but none of 13 deeper forms. With electrons kept at the defect, 39 levels moved by 0.05 eV (root mean square; 4% of that gap), and 81 formation energies by 0.06, but 20 others, in which more than five atoms move over 0.5 Å, by 0.18 (15%). At the same structures, 16 r²SCAN levels differed in VASP by 0.04 eV, and 40 formation energies by 0.07 (root mean squares; 3 and 5% of the gap). From each method's conduction edge, 29 levels lay on average 0.57 eV higher in r²SCAN than in the RPA with G₀W₀'s edge, and 0.40 higher in HSE06 (19 and 14% of G₀W₀'s gap). DD-PBE0's and HISS's differed from the RPA's by 2 and 5% of it (root mean squares), though their gaps are 17% wider. Where the ionised vacancy barely stays at its site, how far it settles depends on the search. ", "lab_check": "We found no measured thermodynamic level or formation energy of this defect in an amorphous film, so those and their trends with composition are unchecked. In crystalline ZnO, each method makes the vacancy deep, with no stable +1 charge, as is observed. Its filled level's depth there was 32% (1.0 eV) less than its absorption peak's energy in HSE06, which misses our bar of 0.8 eV, and 9 to 11% less in DD-PBE0 and HISS. With no bar set, 53 neutral vacancies' filled levels in amorphous InGaZnO₄ were compared with the mean optical depths of states in two sorts of transistor, which were put down to vacancies only by comparison with DFT. On average HSE06's were 17 and 31% too shallow, DD-PBE0's 36 and 13% too deep, and HISS's within 15%. HSE06's gap of amorphous InGaZnO₄ is 21% under measured ones, and DD-PBE0's and HISS's are 8 to 9% over.", "cell": {"atoms": "Ga60 Zn12 O102", "side_Å": 12.89, "film's_density_g/cm³": 5.2}, "site": "cell 2, site 131 (Ga2Zn), an O that was chosen at random, apart from its cell's others", "that_O_in_the_perfect_film": {"its_metals_(and_how_many_O_each_has)": "Ga at 1.84 Å (4 O), Ga at 1.89 Å (5 O), Zn at 2.07 Å (4 O)", "Bader_charge_e": -1.31, "electron's_potential_energy_over_the_mean_at_O_eV": 0.11, "atoms_within_3.5_Å_xyz": "O 0.00 0.00 0.00; Ga -0.62 -1.27 -1.17; Ga -1.36 1.13 0.68; Zn 1.60 -0.84 1.00; O 2.24 -1.14 -0.98; O -1.79 -0.21 2.02; O -0.66 2.66 -0.29; O -2.30 -1.57 -0.50; O 0.08 -0.85 -2.85; Ga 1.81 -0.02 -2.39; O 0.16 -2.96 -0.93; O -0.90 2.14 2.20; Ga -2.36 -1.80 1.33; Ga -0.29 2.52 -2.08; O 1.37 1.77 -2.49; O 2.93 0.40 1.75"}, "cell's_gap_eV": {"r²SCAN": 2.14, "HSE06": 3.33, "DD-PBE0": 4.63, "HISS": 4.25, "HSE06, relaxed": 3.37}, "calculated_static_permittivity_in_the_correction": 11.0, "charges": [{"charge": "+2", "starting_structures": "29", "film's_change": {"furthest_move": "Ga by 1.29 Å", "move_over_0.5_Å": "2 Ga, 3 Zn and 7 O", "bonds_broken": "3 Ga–O and 3 Zn–O", "bonds_made": "5 Ga–O and 2 Zn–O"}, "atoms_within_3.5_Å_xyz": "Ga -1.61 0.99 0.48; O -1.86 -0.76 -0.55; O -0.31 2.08 -0.29; O 1.73 -1.10 -0.87; Zn 1.85 -1.02 1.09; O -1.48 -0.28 1.87; Ga -1.19 -1.49 -2.12; Ga 1.73 -0.06 -2.41; Ga -2.38 -1.66 1.06; O -1.25 2.21 2.05; Ga -0.23 2.49 -2.11; O -0.26 -3.04 -1.47; O 0.21 -0.87 -3.27; O 1.43 1.73 -2.55; O 1.08 -2.33 2.30; Ga 0.18 3.29 1.12", "formation_energy_eV": {"r²SCAN": 3.91, "HSE06": 4.29, "DD-PBE0": 5.5, "HISS": 5.38, "HSE06, relaxed": 4.33}, "of_which_the_images'_correction_in_r²SCAN_eV": 0.47}, {"charge": "+1", "starting_structures": "4, of which 3 gave electrons to the conduction band", "trapped_electrons": {"of_the_highest_filled_level": "Ga with 3 O has 29% (and gains 0.49 e), Ga with 4 O has 11% (and gains 0.18 e)", "closest_of_those_metals": "Ga–Ga at 3.09 Å, against 3.12 in the perfect film"}, "film's_change": {"furthest_move": "O by 0.48 Å"}, "trapped_electrons'_Kohn–Sham_level_eV": {"r²SCAN": -1.39, "HSE06": -2.07, "DD-PBE0": -3.23, "HISS": -2.71, "HSE06, relaxed": -2.0}, "formation_energy_eV": {"r²SCAN": 4.96, "HSE06": 5.11, "DD-PBE0": 5.77, "HISS": 5.89, "HSE06, relaxed": 5.13}, "of_which_the_images'_correction_in_r²SCAN_eV": 0.15}, {"charge": "0", "starting_structures": "32, of which 9 gave electrons to the conduction band", "trapped_electrons": {"of_the_highest_filled_level": "Ga with 3 O has 23% (and gains 0.75 e), Ga with 4 O has 15% (and gains 0.44 e)", "closest_of_those_metals": "Ga–Ga at 2.58 Å, against 3.12 in the perfect film"}, "film's_change": {"furthest_move": "Zn by 0.41 Å"}, "atoms_within_3.5_Å_xyz": "Ga -0.75 -1.01 -1.01; Ga -1.36 0.99 0.50; Zn 1.91 -1.10 1.09; O -1.54 -0.35 1.95; O 2.12 -1.06 -0.90; O -0.50 2.50 -0.34; O 0.07 -2.80 -0.81; O 0.04 -0.83 -2.81; Ga 1.74 -0.03 -2.42; O -2.38 -1.79 -0.42; O -1.00 2.09 2.09; Ga -2.37 -1.88 1.40; Ga -0.29 2.54 -2.16; O 1.36 1.76 -2.57; O 3.00 0.38 1.77", "trapped_electrons'_Kohn–Sham_level_eV": {"r²SCAN": -1.52, "HSE06": -2.28, "DD-PBE0": -3.44, "HISS": -2.93, "HSE06, relaxed": -2.3}, "formation_energy_eV": {"r²SCAN": 3.93, "HSE06": 3.75, "DD-PBE0": 3.86, "HISS": 4.13, "HSE06, relaxed": 3.75}}], "level_(+2/0)_from_the_conduction_edge_eV": {"r²SCAN": 0.01, "HSE06": -0.27, "DD-PBE0": -0.82, "HISS": -0.63, "HSE06, relaxed": -0.29}, "stable_charge_at_the_conduction_edge,_before_any_hop": {"r²SCAN": "+2", "HSE06": "0", "DD-PBE0": "0", "HISS": "0", "HSE06, relaxed": "0"}, "those_methods_agree_on_it": false, "levels_with_every_charge_at_the_chosen_site_eV": {"(+2/+1)": {"r²SCAN": 1.05, "HSE06": 0.82, "DD-PBE0": 0.27, "HISS": 0.51, "HSE06, relaxed": 0.8}, "(+1/0)": {"r²SCAN": -1.03, "HSE06": -1.36, "DD-PBE0": -1.91, "HISS": -1.77, "HSE06, relaxed": -1.38}}, "correlation_energy_U_there,_the_second_electron's_level_less_the_first's_eV": {"r²SCAN": -2.08, "HSE06": -2.18, "DD-PBE0": -2.18, "HISS": -2.27, "HSE06, relaxed": -2.18}, "notes": ["At charge +2, the film doesn't go back once the defect is undone, but in r²SCAN stays 0.26 eV over where it began."], "note_on_the_runs": "A run of rough relaxations has up to four, with the time of all and the steps of the longest.", "run_times": ["rough r²SCAN relaxations of a search, in our DFT code, 37 runs (173 to 174 atoms): 88 to 2,036 s each on 4 vCPUs (AMD EPYC, Intel Xeon).", "relaxations with a learned potential, and not DFT, 2 runs (173 atoms): 6 to 7 s each on one shared H100.", "r²SCAN relaxation and single point, in our DFT code, 5 runs (173 to 174 atoms): 231 to 745 s each on 8 vCPUs (Intel Xeon).", "single points in HSE06, DD-PBE0, HISS, with the search for lower states, in our DFT code, 3 runs (173 atoms): 37 to 93 s each on one H100.", "HSE06 relaxation and single point, in our DFT code, 3 runs (173 atoms): 22 to 60 s each on one H100.", "the molecule O₂ in each method, in our DFT code (2 atoms): 44 s on one H200.", "r²SCAN force constants by finite differences, in our DFT code (174 atoms): 341 s on 8 vCPUs (Intel Xeon).", "single points in HSE06, DD-PBE0, HISS, with the search for lower states, in our DFT code (174 atoms): 733 s on 16 vCPUs (AMD EPYC).", "HSE06 relaxation and single point, in our DFT code (174 atoms): 529 s on 16 vCPUs (Intel Xeon).", "single points in r²SCAN, HSE06, DD-PBE0, HISS, with the search for lower states, in our DFT code (174 atoms): 7,914 s on 32 vCPUs (Intel Xeon).", "single points in HSE06, with the search for lower states, in our DFT code (174 atoms): 40 s on one H100."]}